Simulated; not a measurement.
{"material": "amorphous Zr₆₆Ni₃₄", "nominal_atomic_percent": {"Ni": 34.0, "Zr": 66.0}, "how_its_cells_were_made": "The learned potential PET-MAD-S 1.6 cooled 6 melts of about 100 atoms (starting temperature 1800 to 2000 K) at 14 to 16 K/ps, with its pressure corrected to DFT's, to 45% of their starting temperature, and then to 300 K in a few ps. VASP, in r²SCAN at one k-point, without spin, then relaxed each glass's atoms and volume at 0 K. So fast a quench leaves more disorder than a real glass has, and the composition may really crystallise or unmix.", "cell": "Number 5 of 6. One cell's values scatter about the glass's.", "atoms_in_the_cell": {"Ni": 34, "Zr": 66}, "structure": {"method": "A learned potential's quench, relaxed in r²SCAN by VASP.", "cubic_cell_side_angstrom": 12.32, "positions_angstrom": {"Ni": [[10.71, 9.49, 5.99], [5.98, 4.23, 4.41], [9.33, 5.29, 1.02], [7.48, 7.39, 4.22], [10.51, 1.87, 7.36], [5.38, 2.63, 0.2], [10.81, 9.6, 1.58], [6.71, 1.67, 4.21], [8.79, 7.77, 6.13], [9.66, 3.44, 11.77], [2.69, 11.14, 8.35], [2.88, 2.02, 6.04], [1.98, 11.72, 3.17], [6.0, 8.95, 5.71], [11.26, 11.06, 10.01], [1.35, 2.5, 9.89], [7.12, 11.81, 10.93], [6.8, 5.77, 9.07], [9.6, 1.39, 1.29], [3.54, 1.11, 1.72], [8.1, 3.41, 5.22], [3.24, 3.83, 7.73], [1.75, 7.14, 3.8], [1.38, 0.33, 0.89], [8.12, 10.34, 2.13], [5.8, 7.38, 0.51], [11.91, 11.19, 0.02], [9.15, 6.11, 8.0], [7.19, 7.69, 10.81], [10.13, 11.22, 7.83], [7.47, 11.25, 8.35], [0.26, 1.76, 5.67], [3.47, 9.38, 11.63], [6.35, 11.35, 4.37]], "Zr": [[6.17, 9.14, 3.0], [7.72, 1.86, 11.69], [11.73, 1.3, 11.62], [8.56, 9.8, 10.2], [5.54, 2.84, 6.74], [4.72, 7.11, 10.46], [5.29, 11.67, 6.72], [11.87, 6.24, 8.92], [3.25, 4.32, 5.07], [3.65, 10.94, 1.28], [4.47, 6.03, 7.67], [9.31, 11.38, 0.24], [8.21, 10.32, 6.1], [4.97, 3.65, 9.96], [1.81, 7.31, 11.93], [7.9, 3.11, 2.3], [4.32, 0.84, 4.22], [1.52, 2.09, 3.4], [9.37, 6.24, 10.53], [11.69, 7.06, 2.03], [6.37, 5.94, 2.48], [3.57, 9.91, 4.24], [0.49, 9.36, 4.36], [0.51, 9.94, 7.62], [1.06, 9.69, 1.38], [7.26, 5.66, 6.2], [9.34, 5.56, 3.57], [11.22, 3.42, 9.56], [9.62, 8.89, 3.66], [10.12, 4.24, 6.64], [1.93, 5.15, 2.04], [11.39, 8.75, 11.32], [10.18, 8.59, 8.31], [1.94, 11.99, 5.8], [10.49, 2.37, 4.29], [8.72, 0.12, 3.43], [3.98, 5.13, 0.09], [1.67, 11.22, 10.73], [4.91, 10.31, 9.58], [6.31, 1.12, 9.07], [9.45, 0.57, 9.54], [0.16, 0.67, 8.34], [11.73, 12.17, 2.48], [1.92, 8.22, 9.35], [12.14, 5.07, 11.86], [8.03, 3.56, 8.83], [2.18, 5.03, 9.74], [6.27, 0.25, 1.74], [6.89, 8.22, 8.12], [8.18, 1.11, 6.5], [11.14, 6.99, 5.66], [0.17, 4.83, 4.24], [0.82, 3.74, 7.05], [4.46, 0.47, 11.42], [4.57, 6.97, 4.77], [3.69, 9.05, 7.09], [4.67, 3.29, 2.44], [11.06, 11.97, 5.59], [1.78, 6.8, 6.39], [8.6, 7.78, 0.93], [7.08, 4.99, 11.91], [2.24, 2.62, 12.31], [6.23, 9.87, 12.29], [3.27, 1.33, 8.52], [11.37, 3.28, 1.67], [3.59, 7.82, 1.92]]}}, "density": {"method": "The volume that VASP's r²SCAN gave after the learned potential's quench.", "known_error": "Against 31 measured amorphous metals it was 3% high on average, and its root-mean-square error in a change was 9%.", "g_per_cm3": 7.12}, "resistivity": {"method": "Calculated by the Kubo–Greenwood formula, in r²SCAN without spin, by our plane-wave PAW DFT code, at 500 eV on a shifted 3×3×3 mesh. The formula's delta function is broadened to a half-width of 0.1 eV at 1/e of its height. The conductivity is averaged over the axes. The structure is VASP's relaxed one, with no thermal motion, so the temperature enters only by the Fermi function. Spin–orbit coupling, localisation beyond the cell, and a real sample's impurities, voids and surfaces are left out.", "known_error": "It narrowly missed our bar on 93 measured amorphous metals with under 40% of Mn, Fe and Co. It was about 10% low on average, and the root-mean-square error of the logarithm was 26% (32% among films), against 53% for one constant. By a split made afterwards, the 71 that are based on transition metals give 21% against 28%, with 83% of clearly different pairs in the right order, where our bar is 85%. All ten that measure over 300 µΩ cm came out at 0.4 to 0.7 of that. Only one of the 93 held nitrogen, and none was a boride or phosphide of an early transition metal.", "at_300_k_microohm_cm": 164.0, "at_other_broadenings_microohm_cm": {"0.05 eV": 165.0, "0.2 eV": 162.0, "0.4 eV": 156.0}, "notes_on_the_results": {"cautions": ["Among the checked alloys that were calculated at 100 to 200 µΩ cm, one constant did as well as this method (22%), so a small difference from another such alloy may not be real."]}}, "density_of_states": {"method": "Our sums over the same levels, in r²SCAN without spin, by our plane-wave PAW DFT code, each broadened by exp(−x²/s²) with s = 0.15 eV, and counting both spins.", "known_error": "It wasn't checked against measurements. A measured Sommerfeld coefficient is larger than the bare one, by the electrons' coupling to vibrations and spins.", "at_the_fermi_level_per_ev_and_atom": 0.97}, "run_times": ["r²SCAN ground state and Kubo–Greenwood sums in our DFT code (100 atoms): 383 s on 16 vCPUs (AMD EPYC)."]}